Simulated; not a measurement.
{"step": "SiH2I2* → SiHI2* + H*", "covered_by": "Cl*, 10 in the cell, or 8.0 a nm²", "face": "tetragonal WSi₂(112)", "about": "Part of a network of reactions for the thermal atomic layer deposition of WSi2 on itself. The slab was cut from the crystal at rev-vdW-DF2's lattice (a = 3.226, c = 7.858 Å), and is 8.4 Å thick, with its lowest 57% of atoms held and Si outermost. In rev-vdW-DF2 it had the lowest surface energy of 19 endings of 9 low-index faces that aren't polar, each in its smallest cell, at chemical potentials midway between those of the film's equilibria with its two neighbouring solids. In rev-vdW-DF2's tests of this slab with Cl, CO and an adatom, a finer k-mesh than the energies' moved an energy of adsorption by up to 0.005 eV (0.3%), a wider cell (where the site was the same) by 0.04 eV (2.4%), and more held layers by 0.09 eV (5.5%), where the percentages are of those energies' mean size. Its outer atoms shift off their symmetric places, in patterns that lie within 0.02 eV a cell of one another. The film is taken to be this form of the crystal, though it may grow in another, or be amorphous.", "method": "Plane-wave PAW DFT in our DFT code. rev-vdW-DF2 made the structures and vibrations, from starts that learned potentials proposed, and r²SCAN+rVV10, optB88-vdW and RPBE are single points on those structures. optB88-vdW is close kin to rev-vdW-DF2, so their agreement shows little. RPBE has no dispersion, so it binds large fragments too weakly, to the slab and to each other. A star marks what is adsorbed. Energies are electronic, with no zero-point energy unless they say so. PET-MAD ran with D3 dispersion. The slab is W24Si60, with its lowest 48 atoms held, in a cell of 1.24 nm² by 27.5 Å, with a dipole correction. Its k-mesh is 2×2 shifted for structures and 3×3 for energies, which are extrapolated from a Gaussian smearing of 0.2 eV. Each energy had a search for lower electronic states. rev-vdW-DF2's also tested for a magnet, and the other methods have spin only where it found one. In a bond or a structure the slab's atoms are marked (s) and the layer's (l), and z is from the slab's highest atom under the layer alone. Atoms count as bonded within 1.22 times the sum of their covalent radii plus 0.1 Å, and hollows of different stacking aren't told apart. Wavenumbers are with the slab held still, so by the reduced mass the stretch of a bond to one of its atoms is too low, by up to about half where that atom is much the lighter. The layer is held still too, so the stretch of a heavy atom's bond to one of its light atoms can be several times too low. The layer's copies are spectators, and whatever the equation names is added to them. Every structure has that same count, which stay whole on the slab but are arranged anew, and its energy is taken against the layer alone, as its own search arranged it, which needn't be the lowest way. What is added can squeeze the spectators into the rest of a small cell, which can cost more than on a wide face at this coverage. Only a metal atom that is added, bare or in a complex, may bond to spectators, and not if one of its ligands is their like. Any other bond to one counts as another species, and so as another step. Whether such a layer would form, or last at a process's temperature, isn't tested here. Each reactant and product is at its lowest found, in a cell of its own with the whole layer. But SiH2I2* was sought by landing the free molecule, so a lower form may lie behind a barrier. A path may pass through such a form, and the values still count from the given one.", "the_layer_alone_in_rev-vdW-DF2": {"copies_by_their_bonds": {"Cl to 1 Si": 9, "Cl to 1 Si and 1 W": 1}, "it_rebuilds_the_face": "It moves atoms of the slab by up to about 1.8 Å."}, "search": "The learned potential PET-MAD began 18 scans and 40 guesses with the bonds half made, tried tops in 112 further arrangements of the spectators, and refined the lowest. DFT tried 3 of its lowest paths, and a lower one may exist. Moves between sites, of the spectators too, are taken to be faster than the step.", "known_errors": ["Against 15 barriers of small molecules on Ru, Rh, Ir and NiAl, derived from measurements (three are those of functionals that match molecular beams, one of them RPBE), the mean absolute error was 0.41 eV (46% of the mean size) in rev-vdW-DF2, 0.50 (55%) in r²SCAN+rVV10, 0.35 (39%) in optB88-vdW and 0.16 (18%) in RPBE. On average rev-vdW-DF2 put the 7 from the gas 0.56 eV (77%) too low, the 5 splittings on the surface 0.29 eV (31%) too low and the 3 recombinations 0.28 eV (22%) too high. In rev-vdW-DF2, 29 differences between them of over 0.2 eV (0.87 on average) were 58% off, and 86% had the right sign. So rev-vdW-DF2 missed our pass mark (0.2 eV and 25%, with differences under 50% off and 85% right in sign). RPBE met it. Trends between faces are barely tested. No measured case had a halogen, a precursor or a large ligand, or was on Mo or a silicide.", "That check is of clean faces. Among spectators only two values were checked, water's binding among O on Ru and CO's barrier to burning among O on Rh (with 0.44 of a layer, against the measured 0.5), and the mean absolute error was 0.18 eV (20% of the mean size) in rev-vdW-DF2, 0.33 (37%) in r²SCAN+rVV10, 0.18 (21%) in optB88-vdW and 0.27 (30%) in RPBE. These are too few for a pass.", "A lower arrangement may exist. A fragment that is no step's reactant has seldom had such a start.", "Of 161 random states and tops on covered faces, a search twice as long from another seed found one lower by over 0.1 eV for 29 (18%), by 1.12 eV at most, and only a higher one for 25. It found one for 1 of the 2 that had none.", "In 14 random cases with no spin in the narrower cells, VASP's r²SCAN+rVV10 gave the saddles' heights over their two ends within 0.008 eV of this program's on average (1.0% of their mean size), and 0.04 eV at worst."], "outcome": "In DFT a rough band between a minimum of the reactants and one of the products showed no saddle above both, so the top is the highest minimum on it.", "top_above_the_reactants_eV": {"covered": {"r²SCAN+rVV10": 1.52, "optB88-vdW": 1.38, "RPBE": 2.12}, "clean": {"rev-vdW-DF2": 0.18, "r²SCAN+rVV10": 0.25, "optB88-vdW": 0.22, "RPBE": 0.28}}, "top_above_the_free_molecule_eV": {"covered": {"r²SCAN+rVV10": 1.08, "optB88-vdW": 0.79, "RPBE": 2.36, "signs": "agree"}, "clean": {"rev-vdW-DF2": -0.45, "r²SCAN+rVV10": -0.41, "optB88-vdW": -0.48, "RPBE": 0.46}}, "top_above_the_products_eV": {"covered": {"optB88-vdW": 0.56, "RPBE": 0.26}, "clean": {"rev-vdW-DF2": 1.5, "r²SCAN+rVV10": 1.71, "optB88-vdW": 1.53, "RPBE": 1.55}}, "reaction_energy_eV": {"covered": {"r²SCAN+rVV10": 0.61, "optB88-vdW": 0.82, "RPBE": 1.86, "signs": "agree"}, "clean": {"rev-vdW-DF2": -1.31, "r²SCAN+rVV10": -1.46, "optB88-vdW": -1.31, "RPBE": -1.27}}, "rise_of_the_top_from_the_clean_face_eV": {"r²SCAN+rVV10": 1.5, "optB88-vdW": 1.28, "RPBE": 1.89, "signs": "agree"}, "rates": {"about": "By transition-state theory, at kT/h over the highest in free energy of the top and the two sides, with no tunnelling, diffusion or count of equivalent paths. Where two fragments meet, a constant is per site, and is to be multiplied by both coverages. The adsorbate's atoms vibrate harmonically on a rigid slab, with imaginary modes and those under 50 cm⁻¹ raised to that, which understates the entropy of what is loosely bound. They leave out the layer's own vibrations and the entropy of its arrangements.", "°C": [200, 300, 400], "forward": {"rev-vdW-DF2_zero_point_change_to_the_top_eV": -0.09, "rev-vdW-DF2_prefactor_over_the_top_at_300_°C_per_s": "2.5e+13", "log10_rate_constant_per_s": {"rev-vdW-DF2": [-0.1, 2.4, 4.1], "r²SCAN+rVV10": [-2.0, 0.8, 2.8], "optB88-vdW": [-0.5, 2.1, 3.9], "RPBE": [-8.4, -4.5, -1.7], "range": [8.3, 6.9, 5.8], "range_without_RPBE": [1.9, 1.6, 1.3]}}, "backward": {"rev-vdW-DF2_zero_point_change_to_the_top_eV": -0.06, "rev-vdW-DF2_prefactor_over_the_top_at_300_°C_per_s": "1.3e+14", "log10_rate_constant_per_s": {"rev-vdW-DF2": [7.7, 8.9, 9.8], "r²SCAN+rVV10": [4.9, 6.6, 7.9], "optB88-vdW": [8.7, 9.7, 10.5], "RPBE": [11.9, 12.4, 12.8], "range": [7.0, 5.8, 4.9], "range_without_RPBE": [3.8, 3.1, 2.6]}}, "from_the_gas": {"about": "Of an ideal gas that is trapped at every collision, and then either leaves or takes this step, on 15 sites a nm². It assumes a free way to where the path begins, which may be a ready hole in the layer, so the real chance may be orders of magnitude lower.", "collisions_per_site_and_s_at_10_Pa": [4800.0, 4400.0, 4000.0], "log10_chance_per_collision_if_the_way_in_is_free": {"rev-vdW-DF2": [-13.0, -11.2, -9.8], "r²SCAN+rVV10": [-14.9, -12.7, -11.1], "optB88-vdW": [-11.8, -10.1, -8.9], "RPBE": [-28.4, -23.9, -20.6], "range": [16.6, 13.8, 11.7], "range_without_RPBE": [3.1, 2.6, 2.2]}}}, "in_rev-vdW-DF2": {"apart": {"SiH2I2*": "it lies clear of the slab", "H*": "H to 1 Si", "SiHI2*": "Si to 1 Si"}, "along_the_path": {"before": {"eV_against_the_top_on_the_structures_mesh": -0.96, "parting_Si2–H4_Å": 1.49, "bonded": "I to 1 Si"}, "top": {"eV_against_the_top_on_the_structures_mesh": 0.0, "parting_Si2–H4_Å": 3.19, "bonded": "H to 1 Si and 1 W; I to 1 Si"}, "after": {"eV_against_the_top_on_the_structures_mesh": 0.0, "parting_Si2–H4_Å": 3.19, "bonded": "H to 1 Si and 1 W; I to 1 Si"}}, "at_the_top": {"bonds_to_the_slab_Å": {"H4–W(s)": [1.8], "H4–Si(s)": [1.86], "I5–Si(s)": [2.58]}, "own_bonds_Å": {"I1–Si2": 2.52, "Si2–H3": 1.52, "Si2–I5": 2.78}, "bader_charge_e": -0.55, "bader_charges_e": {"I1": -0.42, "Si2": 1.14, "H3": -0.62, "H4": -0.37, "I5": -0.28}, "work_function_eV": {"the_layer_alone": 5.82, "with_it": 5.81}, "wavenumbers_cm-1": "13 33 40 50 56 60 108 186 299 483 516 591 676 1623 1984", "to_the_nearest_spectators_Å": ["I1–Cl(l) 3.60", "I5–Cl(l) 3.66", "Si2–Cl(l) 3.69"], "structure_Å": "I1 0.00 0.00 4.19; Si2 -0.06 -1.71 2.34; H3 -0.51 -2.86 3.24; H4 0.05 -0.84 -0.73; I5 -2.70 -1.41 1.52; W(s) -0.61 -0.24 -2.30; Si(s) 1.66 -1.25 -1.54; Si(s) -2.38 -1.55 -1.04; Cl(l) 0.55 1.76 1.10; Cl(l) -1.35 -4.79 1.14; Cl(l) 2.59 -0.37 0.14"}}, "notes": ["In RPBE the reactant lies above the free molecule at this structure, so barriers and rates from that state mean little there."], "doubts": ["Some of these results are doubtful; see the notes after them."], "notes_on_the_results": {"doubts": ["SiH2I2*, with the layer, moves an atom of the slab by about 1.8 Å, so it doesn't simply lie on the face as that was cut.", "H*, with the layer, moves an atom of the slab by about 1.74 Å, so it doesn't simply lie on the face as that was cut.", "SiHI2*, with the layer, moves an atom of the slab by about 1.88 Å, so it doesn't simply lie on the face as that was cut.", "In rev-vdW-DF2 2 of 5 starts of SiHI2* on the clean face didn't stay as they were. The lowest of those became SiI2* + H*, 0.41 eV below the given state, which may be short-lived.", "The top, with the layer, moves an atom of the slab by about 1.76 Å, so it doesn't simply lie on the face as that was cut.", "Another path has a saddle in rev-vdW-DF2, at +0.12 eV from this top."]}, "run_times": ["a search for a fragment's layers with the learned potential PET-MAD (102 atoms): 2,910 s on 16 vCPUs (AMD EPYC).", "anneals by molecular dynamics, and relaxations with a learned potential, and not DFT (94 atoms): 142 s on one shared H100.", "relaxations with a learned potential, and not DFT (94 atoms): 2 s on one shared H100.", "rev-vdW-DF2 relaxation of a slab in our DFT code, 5 runs (94 atoms): 66 to 235 s each on 16 vCPUs (AMD EPYC, Intel Xeon).", "rev-vdW-DF2 single point on a slab in our DFT code, with a search for lower electronic states, 4 runs (94 to 99 atoms): 36 to 518 s each on 16 vCPUs (AMD EPYC, Intel Xeon).", "a search for a fragment's poses with the learned potential PET-MAD (89 atoms): 413 s on 16 vCPUs (AMD EPYC).", "a search for a step's saddles with the learned potential PET-MAD, 2 runs (89 to 99 atoms): 2,515 to 2,688 s each on 16 vCPUs (Intel Xeon).", "a search for a fragment's poses among spectators with the learned potential PET-MAD (99 atoms): 509 s on 16 vCPUs (Intel Xeon).", "rev-vdW-DF2 search for a saddle and its ends in our DFT code, with the learned potential PET-MAD choosing the steps (99 atoms): 9,761 s on 16 vCPUs (Intel Xeon).", "r²SCAN+rVV10 single point on a slab in our DFT code, with a search for lower electronic states, 2 runs (94 to 99 atoms): 123 to 247 s each on 16 vCPUs (AMD EPYC, Intel Xeon).", "optB88-vdW single point on a slab in our DFT code, with a search for lower electronic states, 2 runs (94 to 99 atoms): 36 to 47 s each on 16 vCPUs (AMD EPYC).", "RPBE single point on a slab in our DFT code, with a search for lower electronic states, 2 runs (94 to 99 atoms): 33 to 44 s each on 16 vCPUs (AMD EPYC).", "rev-vdW-DF2 force constants of an adsorbate by finite differences in our DFT code (99 atoms): 945 s on 16 vCPUs (Intel Xeon)."]}